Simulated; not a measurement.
{"series": "Capture at the (+1/0) level of F_i in SiGe, ordered as zinc blende (the real alloy is random), alone and with a neighbouring defect", "what_changes": "the neighbour", "about": "These values are gathered from the members' own records, and the series may have further members that aren't given here. A pair of members is compared in the methods that have both. The methods disagree on it if two put it in opposite orders, each by more than any stated margin, and it's otherwise too close to tell if one is within that margin. Signs are counted likewise. A percentage is null where the mean size is within the margin. Agreement between methods doesn't show that they're right.", "quantities": [{"quantity": "the level above the valence band, in eV", "methods_and_checks": ["DFT, in supercells of 120 to 224 sites, with the screened hybrid HSE06, r²SCAN with 1/ε∞ of exact exchange (DD-r²SCAN), the middle-range hybrid HISS and plain r²SCAN. Each has its own band edges and its own curves, along the line between the two charges' minima. A small v is a vacancy. HSE06's levels passed their lab check, missing 55 measured ones, mostly in Si, Ge and GaN, by 0.13 eV on average (10% of the gap), while HISS's and r²SCAN's failed it. HSE06's differences within a host missed by 0.14 eV, nearly their own mean size, its only three in oxides were about 0.4 eV too shallow, and no gate oxide or silicon nitride was checked."], "members": [{"member": "F_i", "note": "0 is never the stable charge. Its own record has further notes."}, {"member": "v_Ge–F_i", "note": "0 is never the stable charge. Its own record has further notes. It's outside the gap in r²SCAN. The search for starts, in HSE06 or r²SCAN, met a state well under its own lowest v_Ge–F_i(+1), at this charge or another, in which the host had rearranged further or another defect had formed. That state wasn't taken as a start. The search for starts, in HSE06 or r²SCAN, met a state well under its own lowest v_Ge–F_i(0), at this charge or another, in which the host had rearranged further or another defect had formed. That state wasn't taken as a start.", "HSE06": 0.13, "DD-r²SCAN": 0.09, "HISS": 0.25, "r²SCAN": -0.02}, {"member": "v_Si–F_i", "note": "Its own record has further notes. The search for starts, in HSE06 or r²SCAN, met a state well under its own lowest v_Si–F_i(0), at this charge or another, in which the host had rearranged further or another defect had formed. That state wasn't taken as a start.", "HSE06": 0.33, "r²SCAN": 0.13}, {"member": "C_Si–F_i", "note": "0 is never the stable charge. Its own record has further notes."}, {"member": "F_i–O_i", "note": "0 is never the stable charge. Its own record has further notes.", "DD-r²SCAN": 0.57, "HISS": 0.88, "r²SCAN": 0.37}]}, {"quantity": "the mean of the two charges' relaxation energies, in eV"}, {"quantity": "the classical barrier to capturing an electron, in eV, where the level is in the gap and the curves give one under 2.5"}, {"quantity": "the classical barrier to capturing a hole, in eV, where the level is in the gap and the curves give one under 2.5", "methods_and_checks": ["DFT, in supercells of 120 to 224 sites, with the screened hybrid HSE06, r²SCAN with 1/ε∞ of exact exchange (DD-r²SCAN), the middle-range hybrid HISS and plain r²SCAN. Each has its own band edges and its own curves, along the line between the two charges' minima. A small v is a vacancy. These missed their lab check: half of 16 in HSE06 were 0.12 to 2.3 eV where the measured activation energy is under 0.09, so a high one doesn't show that the real capture is slow."], "members": [{"member": "F_i", "note": "0 is never the stable charge. Its own record has further notes.", "r²SCAN": 0.09}, {"member": "v_Ge–F_i", "note": "0 is never the stable charge. Its own record has further notes. HISS's rests on an extended curve.", "HSE06": 0.0, "DD-r²SCAN": 0.0, "HISS": 0.0}, {"member": "v_Si–F_i", "note": "Its own record has further notes.", "HSE06": 0.04, "DD-r²SCAN": 0.03, "r²SCAN": 0.0}, {"member": "C_Si–F_i", "note": "0 is never the stable charge. Its own record has further notes. r²SCAN's rests on an extended curve.", "r²SCAN": 0.04}, {"member": "F_i–O_i", "note": "0 is never the stable charge. Its own record has further notes. r²SCAN's rests on an extended curve.", "HISS": 0.07}]}]}